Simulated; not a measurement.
{"formula": "KAsO2", "space_group": "Pbcm", "property": "electronic permittivity and Born charges", "method": {"name": "HSE06 perturbation theory, with the ions held, on the structure from r²SCAN", "program": "dft", "known_error": "In our tests of HSE06 on 19 crystals without moments, the electronic permittivity was typically 2% from the measured one, and at worst 35% too low."}, "notes": ["The indices and the reflectance, at normal incidence, hold well below the gap and above the vibrations, and the polarisability is by Clausius and Mossotti's relation. A single permittivity is a mean over directions, and the single index and the reflectance follow from the mean electronic permittivity. The principal indices are listed lowest first, and the birefringence is their spread.", "Tensors have x along a and y in the plane of a and b, and a Born tensor is that of the atom at its site's listed position, with a row for each direction of the field. An element's sites are numbered in the structure's order.", "The structure's stability wasn't tested in HSE06.", "The remaining notes are on the crystal's structure and ground state.", "The gap in r²SCAN is typically 20 to 30% too narrow, by our tests."], "values": {"electronic_permittivity": 2.92, "refractive_index": 1.71, "principal_refractive_indices": [1.607, 1.727, 1.786], "birefringence": 0.179, "reflectance_below_the_gap": 0.068, "electronic_polarisability_Å3_per_formula_unit": 6.71, "electronic_permittivity_tensor": [[2.58, 0, 0], [0, 2.98, 0], [0, 0, 3.19]], "born_charges_e": [{"site": "K", "mean": 1.22, "tensor": [[1.26, 0.04, 0], [-0.06, 1.24, 0], [0, 0, 1.16]]}, {"site": "As", "mean": 2.38, "tensor": [[1.38, 0.07, 0], [-0.26, 2.61, 0], [0, 0, 3.14]]}, {"site": "O1", "mean": -1.96, "tensor": [[-1.13, 0, 0], [0, -1.7, 1.21], [0, 1.52, -3.04]]}, {"site": "O2", "mean": -1.64, "tensor": [[-1.5, -0.31, 0], [-0.86, -2.15, 0], [0, 0, -1.25]]}]}, "structure": {"cell": {"a": 7.189, "b": 7.434, "c": 5.393}, "sites": [["K", "4d", 0.1351, 0.0947, 0.25], ["As", "4d", 0.3535, 0.6245, 0.25], ["O", "4c", 0.765, 0.25, 0], ["O", "4d", 0.2133, 0.4423, 0.25]], "relaxed_in": "r²SCAN", "starting_structure": "a measured one from the Crystallography Open Database"}, "ground_state": {"method": "r²SCAN", "program": "dft", "energy_above_hull_meV_per_atom": 0, "magnetic_order": "none"}, "run_times": {"this_property": ["HSE06 single point (16 atoms, 8 k-points): 8 s on 16 vCPUs (AMD EPYC).", "HSE06 DFPT permittivity and Born charges with their ground state (16 atoms, 8 k-points, further k-points of its own for the field's response): 54 s on 16 vCPUs (AMD EPYC).", "Together these used 17 vCPU-minutes."]}}